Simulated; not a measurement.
{"film": "amorphous InGaZnO₄ (cooled at 3 K/ps)", "defect": "an oxygen vacancy", "method": "Plane-wave PAW DFT in VASP 6.6.1, with the potentials In_d, Ga_d_GW, Zn, O and H, at 450 eV, in a periodic amorphous cell of about 72 metal atoms, made self-consistent at the one k-point (¼, ¼, ¼). Each run begins with a rough one in PBEsol, which in a charged cell gives a BRMIX warning, as it starts from neutral atoms. Every run is a single point at a structure that r²SCAN relaxed in our DFT code, in a cell that a learned potential had quenched. A defect's structure is a minimum from a search about one site. It needn't be the lowest there, nor its charge the stable one. The cell has one defect for about 100 O, and a uniform background cancels any charge. Its O are matched to the perfect film's by the least movement, which also names any vacant site, and a distance from the defect is from the nearest of that site and its H. The O K edge is the absorption of X-rays by one O's 1s electron, in the dipole approximation, as the mean of three polarisations. The cell is made self-consistent, without spin, with a whole 1s electron or half of one taken from that O and from the cell, in the meta-GGA r²SCAN or LAK. With that density held, the empty levels are found at four special k-points. A line's energy is its level, plus the cost in total energy of the whole hole in the same functional, plus one constant for each method, which puts crystalline ZnO's highest peak at 537.6 eV, the median of seven published spectra, which span 1.1 eV. Lines are Gaussians, 1 eV wide at half height, and there are no vibrations or excitations of a second electron. Everything is for 528 to 548 eV. The edge is where the cross-section first reaches 0.25 Mb, the mean energy is weighted by it, and a peak is a maximum that stands out by 3% of the highest. An initial-state shift is the depth of r²SCAN's 1s level with no hole, less the mean in the perfect cell. For that, the levels of the half of the atoms that lie furthest from the defect are aligned with the perfect cell's. The O is the hydroxyl's, or at a vacancy the one within 4 Å whose level the vacancy changes most, up or down. It's compared with the O at the same site of the perfect film. A film's spectrum would be the mean over all its O. In, Ga and Zn count as bonded to O within 2.65, 2.35 and 2.5 Å, and to H within 2.45, 2.2 and 2.25, and H to O within 1.3.", "film's_making": "The film is modelled by 8 cubic, periodic and stoichiometric cells of 168 atoms, with no surface and no hydrogen of their own. A learned potential cooled each from a melt, at 3 K/ps from 1,900 to 700 K, at no pressure. r²SCAN relaxed the cells to zero pressure, though a cube keeps a shear stress of about 1 GPa, and aged them: it put a vacancy (neutral, and +2) or a proton at each O, or a hydride beside each metal atom, relaxed, undid that and relaxed again, and kept any form that was over 0.04 eV lower with no O–O or metal–metal bond. A wider search can still find lower ones. A sputtered or ALD film isn't made so, and its structure may differ.", "known_errors": "At three sites in r²SCAN with a whole hole, a 3×3×3 mesh in place of the four k-points changed the cross-section by 1% on average, and moved the edge and peaks by at most 0.1 eV, though a faint peak can come or go. No larger cell was tried, and no second code has repeated a spectrum.", "lab_check": "Six measured peaks of crystalline β-Ga₂O₃, In₂O₃ and Mg(OH)₂ were compared with our nearest ones. On the scale that we had fixed beforehand, from the highest peaks of ZnO and MgO, r²SCAN's with a whole hole were 1.0 eV off on average, or 30% of the peaks' spacing, which misses our bar of 15%. That matched different peaks of MgO, so after seeing the spectra we set the scale here on ZnO alone. On it the miss is 0.5 eV (15%) with a whole hole in either functional, which is no fresh test. Half a hole does as well on the oxides, but gives no separate first peak in the hydroxide. The heights weren't checked, and we found no measured spectrum of a film like these or of a defect.", "series": "O K edges: oxygen vacancies in amorphous InGaZnO₄ (cooled at 3 K/ps)", "cell": {"name": "cell 4, site 88", "atoms_with_no_defect": "In24 Ga24 Zn24 O96", "side_Å": 12.76, "film's_density_g/cm³": 5.88}, "charge": "0", "metals_about_the_vacant_site_in_the_perfect_film": "In2Ga", "atoms_within_4_Å_of_the_defect_or_described_below,_by_their_numbers_in_this_cell,_xyz_in_Å": "the vacant site: 0.00 0.00 0.00; Ga 47: 0.20 1.43 0.79; In 2: 0.02 0.28 -1.76; In 20: 1.36 -1.90 0.32; O 122: 1.71 -1.14 -1.69; O 84: -1.40 2.32 0.60; O 103: 2.42 -0.43 1.39; O 133: 0.04 -1.79 2.25; O 129: 0.32 1.33 2.68; O 99: -2.31 -2.10 0.16; O 118: 1.80 1.62 -2.07; O 152: -1.58 -1.12 -2.59; O 135: -3.21 0.56 -0.49; Ga 33: -2.86 -1.04 -1.30; O 96: 1.57 2.86 0.59; Zn 62: -2.25 -1.47 2.13; O 128: -1.41 1.77 -2.73; In 4: 1.39 -0.47 3.25; O 132: 0.45 -3.67 -0.19; In 19: 3.42 0.25 -1.81; In 11: -2.77 2.56 -1.15", "O": "atom 118", "is": "the most changed O within 4 Å", "neighbours_(and_how_many_O_each_metal_has)": "Ga at 1.83 Å (5 O), Zn at 2.03 Å (4 O), In at 2.14 Å (6 O), In at 2.25 Å (5 O)", "from_the_defect_Å": 3.19, "in_the_perfect_film": "Ga at 1.85 Å (5 O), Zn at 2.08 Å (4 O), In at 2.16 Å (6 O), In at 2.19 Å (6 O)", "moved_from_there_Å": 0.11, "initial-state_shift_in_r²SCAN_eV": 0.04, "of_which_the_change_from_the_perfect_film_eV": -0.32, "absorption_in_the_perfect_film": {"cross-section_in_Mb_at_every_0.5_eV_from_528_eV": {"r²SCAN, whole hole": "0.00 0.00 0.00 0.00 0.00 0.00 0.00 0.02 0.06 0.19 0.46 0.73 0.93 1.12 1.27 1.19 0.90 0.77 0.74 0.69 0.65 0.65 0.69 0.74 0.76 0.71 0.61 0.50 0.40 0.38 0.39 0.41 0.40 0.34 0.29 0.26 0.27 0.29 0.30 0.30 0.29", "r²SCAN, half a hole": "0.00 0.00 0.00 0.00 0.00 0.00 0.02 0.04 0.11 0.25 0.40 0.55 0.76 0.99 1.21 1.29 1.11 0.97 0.90 0.83 0.78 0.78 0.84 0.95 1.02 0.95 0.79 0.62 0.53 0.50 0.54 0.58 0.49 0.39 0.33 0.33 0.35 0.36 0.35 0.33 0.32", "LAK, whole hole": "0.00 0.00 0.00 0.00 0.00 0.00 0.00 0.02 0.07 0.20 0.45 0.70 0.90 1.11 1.27 1.17 0.88 0.74 0.69 0.64 0.61 0.62 0.66 0.71 0.74 0.69 0.60 0.50 0.40 0.36 0.37 0.39 0.40 0.35 0.29 0.26 0.27 0.28 0.29 0.28 0.28"}, "peaks_in_eV_(and_Mb)": {"r²SCAN, whole hole": "535.1 (1.28), 539.9 (0.76), 543.7 (0.42)", "r²SCAN, half a hole": "535.4 (1.29), 540.0 (1.02), 543.4 (0.58)", "LAK, whole hole": "535.1 (1.28), 539.9 (0.74), 543.8 (0.41)"}, "edge_eV": {"r²SCAN, whole hole": 532.63, "r²SCAN, half a hole": 532.51, "LAK, whole hole": 532.62}, "mean_energy_eV": {"r²SCAN, whole hole": 538.62, "r²SCAN, half a hole": 538.97, "LAK, whole hole": 538.6}}, "absorption_with_the_defect": {"cross-section_in_Mb_at_every_0.5_eV_from_528_eV": {"r²SCAN, whole hole": "0.00 0.00 0.00 0.00 0.00 0.01 0.02 0.06 0.16 0.31 0.40 0.52 0.79 1.10 1.22 1.07 0.87 0.80 0.75 0.69 0.65 0.63 0.64 0.64 0.68 0.69 0.63 0.55 0.51 0.49 0.47 0.46 0.42 0.36 0.33 0.30 0.29 0.29 0.29 0.30 0.31", "r²SCAN, half a hole": "0.00 0.00 0.00 0.00 0.01 0.03 0.05 0.12 0.23 0.28 0.33 0.48 0.74 0.99 1.12 1.14 1.08 0.98 0.88 0.82 0.75 0.72 0.75 0.84 0.94 0.89 0.76 0.68 0.64 0.62 0.64 0.61 0.51 0.44 0.40 0.37 0.36 0.35 0.35 0.36 0.36", "LAK, whole hole": "0.00 0.00 0.00 0.00 0.00 0.01 0.03 0.07 0.17 0.31 0.39 0.50 0.77 1.08 1.21 1.05 0.84 0.76 0.72 0.66 0.61 0.60 0.61 0.62 0.66 0.68 0.63 0.55 0.50 0.47 0.44 0.44 0.43 0.37 0.33 0.30 0.28 0.28 0.28 0.29 0.31"}, "peaks_in_eV_(and_Mb)": {"r²SCAN, whole hole": "534.9 (1.22), 540.3 (0.70)", "r²SCAN, half a hole": "535.3 (1.14), 540.1 (0.94)", "LAK, whole hole": "534.9 (1.21), 540.4 (0.68)"}, "edge_eV": {"r²SCAN, whole hole": 532.28, "r²SCAN, half a hole": 532.15, "LAK, whole hole": 532.26}, "mean_energy_eV": {"r²SCAN, whole hole": 538.77, "r²SCAN, half a hole": 539.08, "LAK, whole hole": 538.77}}, "change_from_the_perfect_film_eV": {"edge": {"r²SCAN, whole hole": -0.35, "r²SCAN, half a hole": -0.36, "LAK, whole hole": -0.36}, "mean energy": {"r²SCAN, whole hole": 0.16, "r²SCAN, half a hole": 0.11, "LAK, whole hole": 0.16}}, "run_times": ["r²SCAN ground state, with core levels and field gradients, in VASP, 2 runs (167 to 168 atoms): 668 to 926 s each on 16 vCPUs (AMD EPYC).", "r²SCAN single point with a core hole, and its absorption at that density, in VASP, 2 runs (167 to 168 atoms): 1,895 to 2,280 s each on 16 vCPUs (AMD EPYC, Intel Xeon).", "r²SCAN single point with half a core hole, and its absorption at that density, in VASP, 2 runs (167 to 168 atoms): 2,035 to 2,599 s each on 16 vCPUs (AMD EPYC).", "LAK single point with a core hole, and its absorption at that density, in VASP, 2 runs (167 to 168 atoms): 2,271 to 2,468 s each on 16 vCPUs (AMD EPYC).", "LAK ground state, with core levels and field gradients, in VASP, 2 runs (167 to 168 atoms): 609 to 737 s each on 16 vCPUs (AMD EPYC, Intel Xeon)."]}